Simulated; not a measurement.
{"formula": "ScFeBC", "space_group": "P4/nmm", "property": "magnetic ground state among collinear orders", "method": {"name": "r²SCAN", "program": "dft", "known_error": "On metals of V to Ni other than oxides and halides in our tests, it told rightly whether a magnet has a net moment or is an antiferromagnet in 82 of 96, made strong magnets' net moments 14% too large on average, and gave moments to 13 of 22 that have no magnetic order. Its competing phases and elements may have used any of our builds. Put on one zero, their energies agreed within 0.13 meV per atom in nine of ten, but about one magnetic run in fifty ended in another state."}, "notes": ["The moments are spins alone, and a site's is that within a sphere whose radius is about 0.4 of its atom's shortest bond.", "Moments that are too large can reverse the polarisation's sign, as they do in iron.", "r²SCAN puts the magnetic metals Cr, Fe and Co too low in energy beside many of their compounds, so one that has been made can seem unstable, most of all where that element is among its competing phases.", "In our tests r²SCAN made most magnetic metals' net moments too large, a few by over half. A weak moment can be several times too large, and even a large one may not be real."], "caution": "Some of these results are doubtful; see the notes after them.", "values": {"magnetic_order": "ferromagnetic", "kind_of_order_is_decided_in_this_method": true, "net_moment_μB_per_formula_unit": 1.99, "magnetisation_T": 0.53, "site_moments_μB": {"Sc": -0.04, "Fe": 2.1, "B": -0.05, "C": 0.04}, "spin_polarisation_at_fermi_level_percent": -38, "list_of_orders": [{"order": "parallel spins", "energy_meV_per_magnetic_atom": 0}, {"order": "spins opposed in none of the Fe–Fe pairs at 2.36 Å and half at 7.80 Å", "energy_meV_per_magnetic_atom": 12.0}, {"order": "spins opposed in none of the Fe–Fe pairs at 2.36 Å and all at 7.80 Å", "energy_meV_per_magnetic_atom": 40}, {"order": "spins opposed in 1/4 of the Fe–Fe pairs at 2.36 Å and all at 7.80 Å", "energy_meV_per_magnetic_atom": 53}, {"order": "spins opposed in all of the Fe–Fe pairs at 2.36 Å and none at 7.80 Å", "energy_meV_per_magnetic_atom": 329}]}, "structure": {"origin_choice": 2, "cell": {"a": 3.344, "c": 7.8}, "sites": [["Sc", "2c", 0.25, 0.25, 0.3498], ["Fe", "2a", 0.75, 0.25, 0], ["B", "2c", 0.25, 0.25, 0.8221], ["C", "2c", 0.25, 0.25, 0.6347]], "relaxed_in": "r²SCAN", "starting_structure": "a calculated one from the Alexandria database"}, "ground_state": {"method": "r²SCAN", "program": "dft", "energy_above_hull_meV_per_atom": 77}, "notes_on_the_results": {"notes": ["By their coarse meshes of k-points, the list's energies can be several meV off.", "The polarisation is averaged over about 0.1 eV, and is negative since it favours the minority spin.", "This is the lowest state found from 17 collinear starts. The list's distances and energies, per Fe, are from rougher runs with fewer k-points, on the structure relaxed from parallel spins. With the two compared states relaxed and with the full k-points, the best other state lies 11.1 meV per Fe higher. The best other state turns over less often than the simplest orders do, as with two layers up and two down, or unevenly, as with one spin in four. Against parallel spins, the lowest of the simplest lies at +38 meV per Fe with the full k-points. The list leaves out further states, from +145 up."]}}